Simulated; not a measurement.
{"formula": "BaSeF6", "space_group": "R-3m", "property": "band gap", "method": {"name": "HSE06, without phonons or spin–orbit coupling, but for the values that name the coupling", "program": "dft", "known_error": "In our tests on ten ionic halides to which it gave 4 to 6 eV, HSE06 was 1.1 to 2.6 eV narrower than the measured band gap."}, "notes": ["HSE06's band edges were sought on its k-mesh, at points where the ground state's bands lie at or near their edges, and where its own levels pointed to a narrower gap. So a place that symmetry doesn't fix is usually taken from those bands, and is only rough.", "Coordinates of k are in the reciprocal axes of the conventional cell."], "structure": {"cell": {"a": 7.506, "c": 7.316}, "sites": [["Ba", "3a", 0, 0, 0], ["Se", "3b", 0, 0, 0.5], ["F", "18h", 0.1176, 0.8824, 0.6639]], "relaxed_in": "r²SCAN", "starting_structure": "a calculated one from the Alexandria database"}, "values": {"band_gap_eV": 5.45, "gap_type": "indirect", "valence_top_at": "near k = (0, 0, 0.8)", "conduction_bottom_at": "zone-boundary point k = (0.5, 0, 0.5)", "least_direct_gap_eV": 5.56, "least_direct_gap_at": "zone-boundary point k = (0.5, 0, 0.5)", "band_gap_with_spin_orbit_eV": 5.37}, "ground_state": {"method": "r²SCAN", "program": "dft", "energy_above_hull_meV_per_atom": 44, "band_gap_eV": 4.46, "magnetic_order": "none"}, "notes_on_the_results": {"notes": ["The gap with spin–orbit coupling is HSE06's, less the 0.08 eV that the coupling takes from the gap in r²SCAN on this structure."]}, "run_times": {"this_property": ["HSE06 single point with band energies (8 atoms, 54 k-points, bands at 4 k-points): 15 s on 16 vCPUs (Intel Xeon).", "r²SCAN+SOC single point with band energies (8 atoms, 100 k-points, with a search for the band edges over many further k-points): 14 s on 16 vCPUs (AMD EPYC).", "Together these used 7.7 vCPU-minutes.", "Of these, the runs added for a study of the band edges with spin–orbit coupling (methods run: r²SCAN+SOC) used 3.7 vCPU-minutes.", "A calculation may also rest on runs that weren't added for it."]}}